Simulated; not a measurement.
{"formula": "Na4SeS", "space_group": "P4/mmm", "property": "orbital make-up of the electronic states", "method": {"name": "r²SCAN, with Löwdin's projections of the states", "program": "our DFT code", "known_error": "In our tests on 61 crystals, our DFT code and VASP agreed within 0.05 eV on a centre and 1 point on a share nine times in ten, but another choice of orbitals often changes a share by 10 to 60% of itself, and typically moves a centre by 0.1 eV, or by 0.3 for an early metal's d and 0.7 for a metal's p."}, "notes": ["Our DFT code projects the states on free atoms' orbitals, made orthogonal by Löwdin's method, and our own script averages over energy, so counts and shares are approximate.", "A shell's centre is the mean energy of the middle 80% of its filled states, over all its element's atoms, and its marks are the means around their 10% and 90% points. Its count includes its share of the bonds, so a formally empty shell has one too.", "Energies are from the valence-band top, and states are counted down to −17 eV. A shell may have gaps between its marks, so its centre is a mean and needn't be a level. Weight in a distant band can pull a mark far out, and the centre too.", "The shares of the highest filled and the lowest empty state are means over any states that are degenerate with them. Those within 0.3 eV can differ, since a flatter band nearby can outweigh that state.", "These states are calculated without spin–orbit coupling, which would split Se 4p.", "The remaining notes are on the crystal's structure and ground state.", "The gap in r²SCAN is typically 20 to 30% too narrow, by our tests."], "caution": "Some of these results are doubtful; see the notes after them.", "structure": {"cell": {"a": 4.698, "c": 6.656}, "sites": [["Na", "4i", 0, 0.5, 0.257], ["Se", "1a", 0, 0, 0], ["S", "1d", 0.5, 0.5, 0.5]], "relaxed_in": "r²SCAN", "starting_structure": "a calculated one from the Materials Project"}, "values": {"filled_shells": {"Se 4p": {"electrons_per_atom": 5.4, "centre_eV": -0.59, "lower_mark_eV": -1.4, "upper_mark_eV": -0.1}, "S 3p": {"electrons_per_atom": 5.4, "centre_eV": -0.71, "lower_mark_eV": -1.4, "upper_mark_eV": -0.2}}, "shares_within_0.3_eV_of_the_valence_band_top_percent": {"Se 4p": 66, "S 3p": 32, "the rest": 2}, "shares_within_0.3_eV_of_the_conduction_band_bottom_percent": {"Se 4p": 3, "S 3p": 2, "the rest": 95}, "shares_of_the_highest_filled_state_percent": {"Se 4p": 71, "S 3p": 27, "the rest": 1}, "shares_of_the_lowest_empty_state_percent": {"the rest": 100}}, "ground_state": {"method": "r²SCAN", "program": "our DFT code", "energy_above_hull_meV_per_atom": 4, "magnetic_order": "none"}, "notes_on_the_results": {"notes": ["The rest of the states lies in shells that aren't named, such as most elements' outer s, or in no orbital, as between the atoms. At the conduction-band bottom it is so large that the named shells are a poor description. Most metals' empty p shells aren't projected on, so their neighbours' counts and shares take in part of that weight."]}, "run_times": {"this_property": ["Our DFT code, r²SCAN single point with density of states (6 atoms, 144 k-points, 1,296-point k-mesh for the density of states): 28 s on 4 vCPUs (Intel Xeon)."]}}